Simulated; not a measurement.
{"title": "A matched pair for the selective deposition of W: WF₆, with AcOH as the inhibitor, on W(110) and on Si₃N₄", "precursor": "WF₆ [tungsten hexafluoride]", "inhibitor": "AcOH [acetic acid]", "co-reactant": "H₂ [hydrogen]", "series": ["Selective deposition: each precursor, after AcOH [acetic acid], on two surfaces. The first is bare W(110), and the second is amorphous Si₃N₄ with 4.3 NH₂ and 4.3 NH per nm²", "Selective deposition: WF₆ [tungsten hexafluoride], after each inhibitor, on two surfaces. The first is bare W(110), and the second is amorphous Si₃N₄ with 4.3 NH₂ and 4.3 NH per nm²"], "method": "Plane-wave PAW DFT, on periodic slabs. Learned potentials quenched any glass and proposed the poses and paths, and r²SCAN+rVV10 refined the lowest, so it gives the structures, bond lengths and charges. The other functionals' energies are single points on those structures, with hybrids only where the slab has a gap. A lower pose or path may exist, and only a few sorts of first reaction were searched. On a layer those were up to three sorts at what is left of the surface, and one attack on the inhibitor.", "known_errors": "Such calculations failed our test of whether they predict a measured selectivity. A kinetic rule, which we fixed beforehand, turned their energies into a call of growth on one surface, on the other, or with no selectivity. It was right for 22 of 50 published cases (44%), where always saying “no selectivity” is right for 25. Of the 25 selective cases it got 6 and had 3 backwards, and it called 9 of the other 25 selective. Where all the functionals agreed it was right for 19 of 38. On 24 further cases it got 11, as does that same guess. This tests the slabs, the energies and that rule together, and says nothing of any one energy's accuracy. The simpler comparisons of rates that are given here weren't tested themselves, and neither they nor the methods' agreement should be read as a forecast of whether or where a film grows. Each surface is one small, ideal patch, which is taken to stay as it is. A rate is that of the most reactive site that was found, however scarce, so a face with few such sites can seem as reactive as one with many. Steps, grain boundaries, dirt, later reactions, the precursor's decomposition in the gas and the growth of nuclei are left out, so a ratio of first steps' rates isn't a film's selectivity. This method's transition states missed our check against measurements: r²SCAN+rVV10 put 18 of 19, mostly of small molecules on silicon and metals, lower against the gas than experiments do, and was off by 0.38 eV on average (76% of their mean size, or 3.7 decades in a rate at 250 °C), and rev-vdW-DF2 by 0.30 eV (59%). A second check judged r²SCAN+rVV10's mean errors by pass marks that we fixed beforehand. Its measurements are mostly of small molecules, and its desorptions mostly of weakly bound ones, near 200 K. The 55 free-energy barriers to desorption from metals were 22% off, mostly too high, which passes, but is no better than guessing one value for all (rev-vdW-DF2 was 30% off, mostly too low, and misses). Without Au and Ag r²SCAN+rVV10's error is 32%, which would miss. The 31 on bare oxides and graphite were 18% off, which passes (rev-vdW-DF2 was 29% off, and misses). The 20 prefactors of desorption were 1.5 decades off, mostly too high, which only just passes, but is no better than guessing one value for all. The 16 free-energy barriers to a first reaction on metals were 26% off, mostly too low, which misses (rev-vdW-DF2 was 26% off, mostly too low, and misses). The 14 free-energy barriers to a layer's decomposition on metals were 51% off, mostly too high, which misses, and is no better than guessing one value for all (rev-vdW-DF2 was 50% off, and misses). The worst was four times too high, in a perfect layer that left its fragments no free site, and 3 more layers gave no value. The 10 chances that a precursor reacts at a collision were 4.2 decades off, too high in 8, which misses, and is no better than guessing one value for all (rev-vdW-DF2 was 4.0 decades off, too high in 8, and misses). About half of those references are our estimates from the dose that saturates a face, whereas the calculation is for its best site. The 12 chances that H₂ or CH₄ reacts at a collision with a metal were 1.6 decades off, too high in 12, which passes (rev-vdW-DF2 was 1.0 decades off, too high in 10, and passes). The 43 full layers' densities were 27% off, which misses. On metals the outcome was right for 42 of 43 molecules that react on heating, and 18 of 27 that leave whole, which misses. Another 5 of its slowest cases hadn't ended. No rate was checked for a precursor of Mo, Ru or Hf, on a native oxide, or for any precursor on a layer. The Si₃N₄ slab isn't in its lowest form. The values here count from the slab as it was prepared, unless they say otherwise.", "definitions": "Energies are electronic ones, in eV, with no zero-point term. A binding energy, a top and a reaction energy count from the surface and the molecule apart, and are negative where they lie lower. A reaction's top is its highest saddle, or what stands in for one, and its products may lie higher still. Its barrier is that top above the whole molecule's bound state, as it's given. No barrier was searched between that state and the gas or a path's start, so the desorption barrier is taken as the binding's size. A reaction's values are those of the site where its path was followed, and its product may lie lower at another. A table of the fastest reaction's rates takes each method's own fastest at each temperature. But on a layer each reaction's way in from the gas was followed too, and gives the top where it's the harder step. A layer's loss counts from the intact layer, with any co-reactant apart. It's that of one of the better-held molecules, so a weaker one may go sooner, and the last ones later. A method that has no value for it is given r²SCAN+rVV10's in the fates. Those and the uptakes are a freshly dosed layer's, before any co-reactant. A star marks what is bound to the surface, and ·H a molecule or ligand that has taken up a hydrogen.", "rates": {"about": "Rates are by transition-state theory, from each named method's energies on r²SCAN+rVV10's structures, with a value for each temperature. The spread is the range of the methods' logarithms. rev-vdW-DF2 and optB88-vdW are close kin, so their agreement shows little. Gases are ideal, with their translation, rigid rotation, symmetry number and spin. Calculated vibrations are r²SCAN+rVV10's harmonic ones, of the whole molecule and of the surface's light atoms that it engages. A small imaginary one counts as real, and any under 50 cm⁻¹ is raised to that. Vibrations from the clean face are r²SCAN+rVV10's harmonic ones for the same sort of state without the inhibitor, so they leave out any entropy that crowding takes. Estimated vibrations come from a rule of ours, which turns a gas's rigid motions into soft vibrations and is fitted to calculated ones, so their prefactors are only typical ones. On 919 calculated states, most of them outside that fit, it misses the free energy's thermal part by 12% on average (about 13-fold in a rate at 280 °C), and by far more with bulky ligands, so it's shifted to match a like calculated state where there is one. Every site is taken to cover 0.2 nm², to match the calculated one, to ignore its neighbours and to trap each molecule that strikes it while it's empty. Desorption follows from that by detailed balance. “At once” marks a constant over kT/h, about 10¹³ s⁻¹, where this theory fails and no spread is given. A reaction's rate is how fast an unreacted site is converted for good, if that were its only reaction. A product can fall back until its by-product leaves, or until a further step uses it up, which is assumed to take a second. Only the time that a site spends unreacted is counted, so a rate can exceed that step's. A layer's group that leaves as a molecule counts as lost only once it's in the gas. An H atom that splits off an arriving molecule on a metal is assumed not to return. The rate includes the wait for a molecule, so it can't exceed the collisions, and methods that all reach that limit may still differ on the barrier. Tunnelling, other conformers and a weakly bound molecule's free gliding are left out, so the spread isn't the whole error. These are single steps on an ideal face, and not rates of growth.", "celsius": [250, 400, 550], "pressures_Pa": {"precursor": 10, "inhibitor": 100, "co-reactant": 100}}, "surfaces": {"W(110)": {"is": "bare W(110)", "work_function_eV": {"r²SCAN+rVV10": 4.99}}, "Si₃N₄": {"is": "amorphous Si₃N₄ with 4.3 NH₂ and 4.3 NH per nm²", "note": "This is one patch of 1.2 nm² of one glass, whose sites differ from each other and from other patches'. Its top has tetrahedra that share an edge, which may be unusually reactive.", "slab's_band_edges_from_the_vacuum_eV": {"r²SCAN+rVV10": {"highest_filled": -4.53, "lowest_empty": -0.76}, "HSE06-D3(BJ)": {"highest_filled": -5.15, "lowest_empty": -0.75}}}}, "precursor_on_the_clean_surfaces": {"W(110)": {"doubts": ["Some of these results are doubtful; see the notes after them."], "whole_molecule": {"held_by": "3 bonds between its F and the face's W and 3 bonds between its W and the face's W", "shortest_distances_Å": {"its F to the face's W": 2.09, "its W to the face's W": 2.84}, "its_most_stretched_bond": "W–F, by 12%", "bader_charge_of_the_bound_molecule_e": -1.28, "binding_energy_eV": {"r²SCAN+rVV10": -2.19, "rev-vdW-DF2": -1.66, "optB88-vdW": -1.75, "spread": "0.53 eV (24%)"}, "vibrations": "calculated", "desorption": {"log10_prefactor_per_second_at_400_C": 16.7, "log10_rate_constant_per_second": {"r²SCAN+rVV10": [-3.2, 1.3, 4.1], "rev-vdW-DF2": [2.0, 5.3, 7.4], "optB88-vdW": [1.1, 4.6, 6.8], "spread": [5.2, 4.0, 3.3]}}}, "fastest_reaction_by_r²SCAN+rVV10_at_400_C": {"equation": "WF₆ → WF₅* + F* (one of its paths)", "sort": "scission of its W–F bond", "lengths_at_its_top_Å": {"W–F, parting": 2.1}, "bader_charge_of_the_gas's_atoms_at_its_end_e": -2.07, "vibrations": "calculated", "log10_prefactor_per_second_at_400_C": 12.3}, "other_reactions": [{"equation": "WF₆ → WF₅* + F* (one of its paths)", "notes_on_the_results": {"doubts": ["At 400 °C its product mostly falls back."]}}], "notes_on_the_results": {"doubts": ["The search for poses also met a reacted state (WF₆ → WF₄* + F* + F*) at about -4.1 eV in r²SCAN+rVV10, below the bound molecule and every product on the surface that is given. No path to it is given, so the molecule may be held more firmly than these values and rates suggest."]}}, "Si₃N₄": {"doubts": ["Some of these results are doubtful; see the notes after them."], "whole_molecule": {"held_by": "1 bond between its F and the face's Si, 2 bonds between its W and the face's N and 3 hydrogen bonds between its F and the face's H", "shortest_distances_Å": {"its F to the face's Si": 1.81, "its W to the face's N": 2.18, "its F to the face's H": 2.08}, "its_most_stretched_bond": "W–F, by 23%", "bader_charge_of_the_bound_molecule_e": -0.63, "binding_energy_eV": {"r²SCAN+rVV10": -1.37, "rev-vdW-DF2": -1.05, "optB88-vdW": -1.21, "HSE06-D3(BJ)": -1.27, "ωB97M-V": -1.33, "spread": "0.32 eV (23%)"}, "vibrations": "calculated", "desorption": {"log10_prefactor_per_second_at_400_C": 18.7, "log10_rate_constant_per_second": {"r²SCAN+rVV10": [7.1, 9.7, 11.3], "rev-vdW-DF2": [10.2, 12.1, "at once"], "optB88-vdW": [8.6, 10.9, 12.3], "HSE06-D3(BJ)": [8.1, 10.5, 12.0], "ωB97M-V": [7.4, 10.0, 11.6], "spread": [3.1, 2.4, null]}}}, "fastest_reaction_by_r²SCAN+rVV10_at_400_C": {"equation": "N–H* + WF₆ → N–WF₅* + HF", "doubts": ["Some of these results are doubtful; see the notes after them."], "sort": "exchange of its F with the face's N–H", "lengths_at_its_top_Å": {"N–H, parting": 3.68, "W–F, parting": 3.58, "W–N, forming": 1.92}, "reaction_energy_with_the_by_product_in_the_gas_eV": {"r²SCAN+rVV10": -0.14, "rev-vdW-DF2": -0.11, "optB88-vdW": -0.24, "HSE06-D3(BJ)": -0.44, "spread": "0.33 eV (236%)"}, "desorption_barrier_of_the_by_product_eV": {"r²SCAN+rVV10": 0.35, "rev-vdW-DF2": 0.28, "optB88-vdW": 0.32, "HSE06-D3(BJ)": 0.27, "spread": "0.08 eV (23%)"}, "vibrations": "calculated", "log10_prefactor_per_second_at_400_C": 15.9, "notes_on_the_results": {"doubts": ["Its saddle is very loose, or another motion's."]}}, "other_reactions": [{"equation": "WF₆ → WF₅* + F*, opening one of the face's Si–N bonds", "doubts": ["Some of these results are doubtful; see the notes after them."], "notes_on_the_results": {"doubts": ["At 400 °C its product mostly falls back.", "Its top has no imaginary vibration among the atoms that were moved, so it's very flat, or needs more of the face to move.", "One of its bonds parts where no saddle was located, so its saddle is that of another stage."]}}], "notes_on_the_results": {"doubts": ["The bound molecule has a bond far longer than in the gas (W–F, by 23%), so it's only loosely called whole."]}}}, "inhibitor_on_the_clean_surfaces": {"W(110)": {"doubts": ["Some of these results are doubtful; see the notes after them."], "whole_molecule": {"held_by": "1 bond between its C and the face's W and 3 bonds between its O and the face's W", "shortest_distances_Å": {"its C to the face's W": 2.2, "its O to the face's W": 2.11}, "its_most_stretched_bond": "C–O, by 21%", "bader_charge_of_the_bound_molecule_e": -1.06, "binding_energy_eV": {"r²SCAN+rVV10": -2.12, "rev-vdW-DF2": -1.82, "optB88-vdW": -1.83, "spread": "0.30 eV (14%)"}, "vibrations": "calculated", "desorption": {"log10_prefactor_per_second_at_400_C": 18.6, "log10_rate_constant_per_second": {"r²SCAN+rVV10": [-1.2, 3.3, 6.0], "rev-vdW-DF2": [1.7, 5.5, 7.9], "optB88-vdW": [1.6, 5.4, 7.8], "spread": [2.9, 2.2, 1.9]}}}, "fastest_reaction_by_r²SCAN+rVV10_at_400_C": {"equation": "AcOH → OAc* + H*, by O–H scission", "sort": "scission of its O–H bond", "lengths_at_its_top_Å": {"O–H, parting": 1.28}, "bader_charge_of_the_gas's_atoms_at_its_end_e": -1.18, "vibrations": "calculated and estimated", "log10_prefactor_per_second_at_400_C": 15.2}, "other_reactions": [{"equation": "AcOH → C₂H₃O₂* + H*, by C–H scission", "doubts": ["Some of these results are doubtful; see the notes after them."], "notes_on_the_results": {"doubts": ["Its reaction energy is that of a lower form of the product, to which no way was calculated."]}}], "notes_on_the_results": {"doubts": ["The bound molecule has a bond far longer than in the gas (C–O, by 21%), so it's only loosely called whole."]}}, "Si₃N₄": {"whole_molecule": {"held_by": "1 hydrogen bond between its H and the face's N and 2 hydrogen bonds between its O and the face's H", "shortest_distances_Å": {"its H to the face's N": 1.56, "its O to the face's H": 1.89}, "its_most_stretched_bond": "O–H, by 8%", "bader_charge_of_the_bound_molecule_e": -0.1, "binding_energy_eV": {"r²SCAN+rVV10": -1.02, "rev-vdW-DF2": -0.93, "optB88-vdW": -1.04, "HSE06-D3(BJ)": -1.05, "ωB97M-V": -0.95, "spread": "0.12 eV (12%)"}, "vibrations": "calculated", "desorption": {"log10_prefactor_per_second_at_400_C": 18.0, "log10_rate_constant_per_second": {"r²SCAN+rVV10": [9.0, 11.1, 12.3], "rev-vdW-DF2": [9.9, 11.7, 12.9], "optB88-vdW": [8.9, 10.9, 12.2], "HSE06-D3(BJ)": [8.8, 10.9, 12.1], "ωB97M-V": [9.8, 11.6, 12.8], "spread": [1.1, 0.8, 0.8]}}}, "fastest_reaction_by_r²SCAN+rVV10_at_400_C": {"equation": "NH₂* + AcOH → OAc* + NH₃", "doubts": ["Some of these results are doubtful; see the notes after them."], "sort": "condensation of its O–H with the face's N–H group", "lengths_at_its_top_Å": {"O–H, parting": 1.55, "H–N, forming": 1.07, "Si–O, forming": 2.17}, "reaction_energy_with_the_by_product_in_the_gas_eV": {"r²SCAN+rVV10": -0.68, "rev-vdW-DF2": -0.58, "optB88-vdW": -0.68, "HSE06-D3(BJ)": -0.63, "ωB97M-V": -0.69, "spread": "0.11 eV (16%)"}, "desorption_barrier_of_the_by_product_eV": {"r²SCAN+rVV10": 0.33, "rev-vdW-DF2": 0.28, "optB88-vdW": 0.34, "HSE06-D3(BJ)": 0.29, "ωB97M-V": 0.34, "spread": "0.06 eV (18%)"}, "vibrations": "calculated and estimated", "log10_prefactor_per_second_at_400_C": 13.3, "notes_on_the_results": {"doubts": ["Its top has no imaginary vibration among the atoms that were moved, so it's very flat, or needs more of the face to move."]}}, "other_reactions": [{"equation": "AcOH → OAc* + H*, by O–H scission, opening one of the face's Si–N bonds", "notes_on_the_results": {"doubts": ["At 400 °C its product mostly falls back."]}}]}}, "inhibitor_layers": {"W(110)": {"molecules_in_the_cell": 11, "molecules_per_nm2": 7.4, "height_Å": 4.7, "bonds_to_the_face": {"O–W": {"for_each_molecule": 1.9, "mean_Å": 2.08}}, "share_of_the_face_hidden_from_above": 0.98, "widest_opening_from_above_Å": 0.5, "widest_opening_with_one_missing_Å": 0.9, "energy_of_adding_the_first_eV": {"r²SCAN+rVV10": -2.27, "rev-vdW-DF2": -2.1, "optB88-vdW": -2.2, "spread": "0.17 eV (7%)"}, "loss_by_heat": {"equation": "C₂H₃O₂* → C₂H₃O* + O*", "doubts": ["An acid's layer on a metal may also decompose by C–H scission, which wasn't searched, and so may go far sooner than this.", "Some of these results are doubtful; see the notes after them."], "reaction_energy_eV": {"r²SCAN+rVV10": 2.0, "rev-vdW-DF2": 1.94, "optB88-vdW": 1.96, "spread": "0.06 eV (3%)"}, "vibrations": "calculated and estimated", "log10_rate_of_crossing_its_top_per_molecule_per_second": {"r²SCAN+rVV10": [-7.5, -2.8, 0.1], "rev-vdW-DF2": [-6.8, -2.3, 0.6], "optB88-vdW": [-7.2, -2.6, 0.3], "spread": [0.7, 0.5, 0.5]}, "notes_on_the_results": {"doubts": ["By r²SCAN+rVV10 at 400 °C its product mostly falls back, so its rate of crossing is an upper limit on its decomposing by this path.", "In C₂H₃O₂* → C₂H₃O* + O* nothing was followed to the gas. Its products lie where the path ended, which may be far above their lowest places. So the molecule may decompose nearly as fast as it crosses that top.", "The layer is crowded, in that its weakest molecule gains 1.5 eV less than a lone one in r²SCAN+rVV10. Any one molecule's loss can relieve that, so a fast loss may only thin the layer."]}}, "loss_by_H₂": {"equation": "C₂H₃O₂* + H₂ → AcOH + H*", "doubts": ["Some of these results are doubtful; see the notes after them."], "reaction_energy_with_the_by_product_in_the_gas_eV": {"r²SCAN+rVV10": 1.76, "rev-vdW-DF2": 1.6, "optB88-vdW": 1.8, "spread": "0.20 eV (11%)"}, "vibrations": "calculated", "log10_rate_per_molecule_per_second": {"r²SCAN+rVV10": [-12.2, -8.5, -6.2], "rev-vdW-DF2": [-12.7, -8.9, -6.5], "optB88-vdW": [-13.0, -9.2, -6.7], "spread": [0.8, 0.7, 0.5]}, "notes_on_the_results": {"doubts": ["The layer is crowded, in that its weakest molecule gains 1.5 eV less than a lone one in r²SCAN+rVV10. Any one molecule's loss can relieve that, so a fast loss may only thin the layer."]}}}, "Si₃N₄": {"form": "a layer of C₂H₃O₂ from AcOH, held by O–Si bonds, in place of some of the face's NH₂ (AcOH + NH₂* → C₂H₃O₂* + NH₃)", "molecules_in_the_cell": 5, "molecules_per_nm2": 4.3, "height_Å": 2.9, "bonds_to_the_face": {"O–Si": {"for_each_molecule": 1.0, "mean_Å": 1.67}}, "hydrogen_bonds": {"the face's N–H to its O": {"for_each_molecule": 0.6, "mean_Å": 2.16}}, "share_of_the_face_hidden_from_above": 0.73, "widest_opening_from_above_Å": 3.4, "widest_opening_with_one_missing_Å": 3.4, "face's_protons_left_in_the_cell": {"N–H": 5}, "energy_of_adding_the_first_eV": {"r²SCAN+rVV10": -0.74, "rev-vdW-DF2": -0.68, "optB88-vdW": -0.79, "HSE06-D3(BJ)": -0.7, "ωB97M-V": -0.77, "spread": "0.11 eV (15%)"}, "loss_by_heat": {"equation": "C₂H₃O₂* + H* → AcOH", "doubts": ["Some of these results are doubtful; see the notes after them."], "note": "In r²SCAN+rVV10 its top is crossed far faster than this, and the rate is set by the escape of what leaves.", "reaction_energy_with_the_by_product_adsorbed_eV": {"r²SCAN+rVV10": 1.95, "rev-vdW-DF2": 1.85, "optB88-vdW": 1.94, "HSE06-D3(BJ)": 1.97, "ωB97M-V": 2.05, "spread": "0.20 eV (10%)"}, "reaction_energy_with_the_by_product_in_the_gas_eV": {"r²SCAN+rVV10": 4.13, "rev-vdW-DF2": 3.84, "optB88-vdW": 4.05, "HSE06-D3(BJ)": 4.16, "ωB97M-V": 4.24, "spread": "0.40 eV (10%)"}, "vibrations": "calculated", "log10_rate_per_molecule_per_second": {"r²SCAN+rVV10": [-20.9, -12.2, -6.8], "rev-vdW-DF2": [-18.1, -10.1, -5.0], "optB88-vdW": [-20.1, -11.7, -6.3], "HSE06-D3(BJ)": [-21.1, -12.4, -7.0], "ωB97M-V": [-21.9, -13.1, -7.5], "spread": [3.8, 3.0, 2.5]}, "notes_on_the_results": {"doubts": ["One of its bonds parts where no saddle was located, so its saddle is that of another stage.", "Its saddle is very loose, or another motion's.", "The layer is crowded, in that its weakest molecule gains 0.3 eV less than a lone one in r²SCAN+rVV10. Any one molecule's loss can relieve that, so a fast loss may only thin the layer."]}}, "loss_by_H₂": {"equation": "C₂H₃O₂* + H₂ → AcOH + H*", "doubts": ["Some of these results are doubtful; see the notes after them."], "reaction_energy_with_the_by_product_in_the_gas_eV": {"r²SCAN+rVV10": 1.1, "rev-vdW-DF2": 0.97, "optB88-vdW": 1.14, "HSE06-D3(BJ)": 0.94}, "vibrations": "calculated", "log10_rate_per_molecule_per_second": {"r²SCAN+rVV10": [-16.2, -12.0, -9.4], "rev-vdW-DF2": [-15.8, -11.7, -9.1], "optB88-vdW": [-16.5, -12.2, -9.5], "HSE06-D3(BJ)": [-16.4, -12.1, -9.4], "ωB97M-V": [-18.3, -13.7, -10.7], "spread": [2.5, 2.0, 1.6]}, "notes_on_the_results": {"doubts": ["The layer is crowded, in that its weakest molecule gains 0.3 eV less than a lone one in r²SCAN+rVV10. Any one molecule's loss can relieve that, so a fast loss may only thin the layer."]}}}}, "precursor_on_a_full_layer": {"W(110)": {"note": "These take the layer as given, though r²SCAN+rVV10 doesn't show it to stay at 550 °C.", "cell": "1.48 nm², with 161 atoms in the slab and its layer, 2×2 k-points and a cutoff of 570 eV", "doubts": ["Some of these results are doubtful; see the notes after them."], "not_searched": ["The clean face's reaction WF₆ → WF₅* + F* wasn't searched here."], "whole_molecule": {"held_by": "the charge that it has traded with the surface, with no bond or hydrogen bond, going by distances", "shortest_distances_Å": {"its F to an inhibitor's H": 2.25}, "height_of_its_W_above_the_undisturbed_layer's_highest_heavy_atom_Å": 3.4, "bader_charge_of_the_bound_molecule_e": -0.58, "binding_energy_eV": {"rev-vdW-DF2": -0.88, "optB88-vdW": -1.04}, "vibrations": "estimated", "desorption": {"log10_prefactor_per_second_at_400_C": 15.5, "log10_rate_constant_per_second": {"r²SCAN+rVV10": [7.3, 9.1, 10.3], "rev-vdW-DF2": [8.4, 10.0, 11.0], "optB88-vdW": [6.9, 8.8, 10.0], "spread": [1.5, 1.2, 1.0]}}}, "other_reactions": [{"equation": "[C₂H₃O₂]* + WF₆ → F* + [C₂H₃O₂]WF₅*, where the inhibitor's group is in square brackets", "doubts": ["Its way in between the inhibitors wasn't followed all the way from the gas, and may have a higher point.", "Some of these results are doubtful; see the notes after them."], "notes_on_the_results": {"doubts": ["The single point of the reaction's top lies 0.06 eV below the run that made its structure, so the two are probably in different electronic states."]}}], "notes_on_the_results": {"doubts": ["The bound precursor is partly or wholly an ion, with no bond to the face or the layer. Such ions repel, so this binding holds only for about one to a cell, and doesn't show that they would fill the sites. No hybrid checked that transfer of charge, which semilocal functionals tend to overstate."]}}, "Si₃N₄": {"whole_molecule": {"held_by": "no bond or hydrogen bond, going by distances", "shortest_distances_Å": {"its F to the face's H": 2.4}, "height_of_its_W_above_the_undisturbed_layer's_highest_heavy_atom_Å": 0.9, "bader_charge_of_the_bound_molecule_e": -0.03, "binding_energy_eV": {"r²SCAN+rVV10": -0.5, "rev-vdW-DF2": -0.37, "optB88-vdW": -0.56, "HSE06-D3(BJ)": -0.51, "spread": "0.19 eV (38%)"}, "vibrations": "estimated", "desorption": {"log10_prefactor_per_second_at_400_C": 15.5, "log10_rate_constant_per_second": {"r²SCAN+rVV10": [12.0, 12.8, "at once"], "rev-vdW-DF2": ["at once", "at once", "at once"], "optB88-vdW": [11.4, 12.3, 12.9], "HSE06-D3(BJ)": [12.0, 12.8, "at once"]}}}, "fastest_reaction_by_r²SCAN+rVV10_at_400_C": {"equation": "N–H* + WF₆ → N–WF₅* + HF", "sort": "exchange of its F with the face's N–H", "lengths_at_its_top_Å": {"N–H, parting": 1.39, "H–F, forming": 1.08, "W–N, forming": 2.01}, "reaction_energy_with_the_by_product_in_the_gas_eV": {"r²SCAN+rVV10": -0.03, "rev-vdW-DF2": 0.11, "optB88-vdW": -0.09, "HSE06-D3(BJ)": -0.2, "spread": "0.31 eV"}, "desorption_barrier_of_the_by_product_eV": {"r²SCAN+rVV10": 0.58, "rev-vdW-DF2": 0.45, "optB88-vdW": 0.5, "HSE06-D3(BJ)": 0.41, "spread": "0.17 eV (29%)"}, "vibrations": "calculated and from the clean face and estimated", "log10_prefactor_per_second_at_400_C": 11.4}, "other_reactions": [{"equation": "WF₆ → WF₅* + F*", "notes_on_the_results": {"doubts": ["At 400 °C its product mostly falls back."]}}]}}, "precursor_on_a_layer_with_one_molecule_missing": {"W(110)": {"note": "These take the layer as given, though r²SCAN+rVV10 doesn't show it to stay at 550 °C.", "cell": "1.48 nm², with 154 atoms in the slab and its layer, 2×2 k-points and a cutoff of 570 eV", "doubts": ["Some of these results are doubtful; see the notes after them."], "not_searched": ["The clean face's reaction WF₆ → WF₅* + F* wasn't searched here."], "whole_molecule": {"held_by": "the charge that it has traded with the surface, with no bond or hydrogen bond, going by distances", "shortest_distances_Å": {"its F to an inhibitor's H": 2.29}, "height_of_its_W_above_the_undisturbed_layer's_highest_heavy_atom_Å": 3.3, "bader_charge_of_the_bound_molecule_e": -0.62, "binding_energy_eV": {"r²SCAN+rVV10": -1.12, "optB88-vdW": -1.14}, "vibrations": "estimated", "desorption": {"log10_prefactor_per_second_at_400_C": 15.5, "log10_rate_constant_per_second": {"r²SCAN+rVV10": [6.1, 8.2, 9.5], "rev-vdW-DF2": [7.3, 9.1, 10.3], "optB88-vdW": [5.9, 8.0, 9.4], "spread": [1.4, 1.1, 0.9]}}}, "other_reactions": [{"equation": "[C₂H₃O₂]* + WF₆ → F* + [C₂H₃O₂]WF₅*, where the inhibitor's group is in square brackets", "doubts": ["Its way in between the inhibitors wasn't followed all the way from the gas, and may have a higher point.", "Some of these results are doubtful; see the notes after them."], "r²SCAN+rVV10": {"reaction_energy_eV": -0.14}, "notes_on_the_results": {"doubts": ["Its saddle wasn't followed down to the reactants and the products."]}}], "notes_on_the_results": {"doubts": ["The bound precursor is partly or wholly an ion, with no bond to the face or the layer. Such ions repel, so this binding holds only for about one to a cell, and doesn't show that they would fill the sites. No hybrid checked that transfer of charge, which semilocal functionals tend to overstate."]}}, "Si₃N₄": {"whole_molecule": {"held_by": "bonding of its W to the face's N", "shortest_distances_Å": {"its W to the face's N": 2.24}, "height_of_its_W_above_the_undisturbed_layer's_highest_heavy_atom_Å": -0.9, "bader_charge_of_the_bound_molecule_e": -0.32, "binding_energy_eV": {"r²SCAN+rVV10": -0.84, "rev-vdW-DF2": -0.48, "optB88-vdW": -0.73, "HSE06-D3(BJ)": -0.7, "spread": "0.36 eV (43%)"}, "vibrations": "estimated", "desorption": {"log10_prefactor_per_second_at_400_C": 17.2, "log10_rate_constant_per_second": {"r²SCAN+rVV10": [9.5, 11.2, 12.3], "rev-vdW-DF2": [13.0, "at once", "at once"], "optB88-vdW": [10.6, 12.1, 13.0], "HSE06-D3(BJ)": [10.9, 12.3, 13.2], "spread": [3.5, null, null]}}}, "fastest_reaction_by_r²SCAN+rVV10_at_400_C": {"equation": "N–H* + WF₆ → N–WF₅* + HF", "sort": "exchange of its F with the face's N–H", "lengths_at_its_top_Å": {"N–H, parting": 1.42, "W–F, parting": 2.26, "W–N, forming": 2.01}, "reaction_energy_with_the_by_product_in_the_gas_eV": {"r²SCAN+rVV10": -0.17, "rev-vdW-DF2": -0.06, "optB88-vdW": -0.24, "HSE06-D3(BJ)": -0.39, "spread": "0.33 eV (194%)"}, "desorption_barrier_of_the_by_product_eV": {"r²SCAN+rVV10": 0.71, "rev-vdW-DF2": 0.62, "optB88-vdW": 0.67, "HSE06-D3(BJ)": 0.58, "spread": "0.13 eV (18%)"}, "vibrations": "calculated and from the clean face and estimated", "log10_prefactor_per_second_at_400_C": 13.3}, "other_reactions": [{"equation": "WF₆ → WF₅* + F*", "r²SCAN+rVV10": {"reaction_energy_eV": -1.15}, "notes_on_the_results": {"doubts": ["At 400 °C its product mostly falls back."]}}, {"equation": "[C₂H₃O₂]* + WF₆ → F* + [C₂H₃O₂]WF₅, where the inhibitor's group is in square brackets", "doubts": ["Some of these results are doubtful; see the notes after them."], "r²SCAN+rVV10": {"reaction_energy_with_the_by_product_in_the_gas_eV": -0.14}, "notes_on_the_results": {"doubts": ["Its saddle wasn't followed down to the reactants and the products.", "At its path's end the by-product is still bonded to a five-fold atom, so that is only an intermediate, and a higher saddle may follow."]}}]}}, "comparison": {"about": "These are calculated steps on ideal slabs, and no forecast of whether or where a film grows, even where the methods agree. A rule that we built on such steps called 22 of 50 published cases of selective deposition rightly (44%), where always saying “no selectivity” gets 25. What follows comes from the same states as the rates above. The precursor's uptake is how often an empty site gains it for at least a second. Where the bound molecule stays that long, every collision is assumed to count, less any that a calculated saddle before that state turns back. Otherwise it's the collisions times the chance of its likeliest reaction that leaves its central atom there. It has a range where a product can fall back or carry that atom off, or where the whole molecule, if it ignored its neighbours, would fill most sites but leaves within a second, as the further step that uses that state up takes a second or no time. Where r²SCAN+rVV10 has a by-product leave within that second, its calculated exit is the further step, and gives no range. By our own criterion the inhibitor stays where a lone molecule takes the layer's form within 100 s at 100 Pa, and then can't return to the gas within a second. A form that loses an H to a metal, or an acidic one to a bare metallic nitride's N or a metal's adsorbed O (whose hop to the metal is assumed), stays instead unless it's over 0.2 eV uphill in free energy, with that H adsorbed or gone as H₂ at 0.1 Pa, and always where we lack the H's energy. The layer is then taken to be complete, unless heat removes one of its molecules, or takes one over the top of a scission on a metal (other than a β hydrogen's), within a second, which may only thin it, and the precursor then has no rate. Nor has it where a form that wouldn't last crosses such a top, or loses one of two fragments other than H, sooner than it returns to the gas. Otherwise, where no form stays the surface is taken to be clean, though a few molecules may still break there, and where only another form does, whose layer wasn't calculated, the precursor has no rate. A layer is full by our own cut-off on what a further molecule gains, and a missing molecule's site is as it was before the inhibitor came. Further bonds, cross-links and reactions of a molecule's leftover ligands are left out, and only a few sorts of loss were searched. A form that has given off a by-product is assumed not to return, though on a hydroxylated oxide it might, by taking a neighbouring OH's proton.", "the_inhibitor's_fate": {"W(110)": {"note": "These leave out a possible way of decomposing, which wasn't searched.", "r²SCAN+rVV10": ["stays", "stays", "may decompose"], "rev-vdW-DF2": ["stays", "stays but may not fill its layer", "may decompose"], "optB88-vdW": ["stays", "stays but may not fill its layer", "may decompose"]}, "Si₃N₄": {"r²SCAN+rVV10": ["stays", "stays", "stays"], "rev-vdW-DF2": ["stays", "stays", "stays"], "optB88-vdW": ["stays", "stays", "stays"], "HSE06-D3(BJ)": ["stays", "stays", "stays"], "ωB97M-V": ["stays", "stays", "stays"]}}, "log10_of_the_precursor's_uptake_on_W(110)_over_that_on_Si₃N₄": {"without the inhibitor": {"r²SCAN+rVV10": [0.2, 0.5, 0.8], "rev-vdW-DF2": [0.7, 1.2, 1.4], "optB88-vdW": [0.0, 0.3, 0.5], "spread": [0.7, 0.9, 0.9]}}, "at_400_C": {"the inhibitor": "By r²SCAN+rVV10, on W(110) the inhibitor stays, and on Si₃N₄ it stays. On W(110) heat breaks up a better-held molecule of the layer in very roughly 10^3 s (C₂H₃O₂* → C₂H₃O* + O*, +2.0 eV), though its fragments lie so high, where its path ended, that they would nearly always rejoin. What that leaves can differ from the calculated gap. On W(110) the layer may decompose far sooner than calculated, by a scission that wasn't searched. The film's own surface is like W(110), so in this model further doses of the inhibitor would fare on the film as they do there.", "without the inhibitor": "By r²SCAN+rVV10, on W(110) the precursor is taken up by reacting (WF₆ → WF₅* + F* (one of its paths)), at about 10^4 s⁻¹. On Si₃N₄ the precursor is taken up by reacting (N–H* + WF₆ → N–WF₅* + HF), at about 10^4 s⁻¹. Its calculated uptake is within tenfold on the two by r²SCAN+rVV10 and optB88-vdW, but at least tenfold faster on W(110) by rev-vdW-DF2. It's over 1 s⁻¹ on both by all 3 methods."}}}